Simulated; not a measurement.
{"formula": "Co2MnSi", "space_group": "Fm-3m", "property": "relaxed structure and ground state", "method": {"name": "optB86b-vdW", "program": "VASP 6.6.1", "in_general": "The crystal is relaxed with density functional theory in VASP, a plane-wave PAW code, using optB86b-vdW, a nonlocal van der Waals functional, with spin. DFT starts from a learned potential's guess (PET-MAD or PET-OMat) where that lies near the starting structure, and from the starting structure too where the guess goes far. A few collinear magnetic orders are tried wherever a moment survives, and the relaxation keeps the starting symmetry unless such an order lowers it. All this is at 0 K, for perfectly ordered crystals, without zero-point energy, spin–orbit coupling or a Hubbard U. VASP gives the energies, forces and stresses, and our own optimiser moves the atoms and the cell, with the stress corrected for the finite cutoff.", "caveats": ["This functional's exchange is a GGA's, which makes a magnetic insulator's gap far too narrow, or closes it. In our test rev-vdW-DF2 gave NiCl₂ 1.0 eV, where HSE06 gave 4.2."]}, "notes": ["This functional's exchange is a GGA's, which makes a magnetic insulator's gap far too narrow, or closes it. In our test rev-vdW-DF2 gave NiCl₂ 1.0 eV, where HSE06 gave 4.2."], "values": {"volume_Å3_per_atom": 10.96, "density_g_per_cm3": 7.61, "formation_energy_eV_per_atom": -0.427, "band_gap_eV": 0.0, "magnetic_order": "ferromagnetic", "net_spin_moment_μB_per_formula_unit": 5.0, "largest_atomic_spin_moment_μB": 2.89}, "structure": {"cell": {"a": 5.597}, "sites": [["Co", "8c", 0.25, 0.25, 0.25], ["Mn", "4a", 0, 0, 0], ["Si", "4b", 0.5, 0.5, 0.5]], "relaxed_in": "optB86b-vdW", "starting_structure": "a calculated one from the Materials Project", "before_relaxation": {"space_group": "Fm-3m", "cell": {"a": 5.585}, "sites": [["Co", "8c", 0.25, 0.25, 0.25], ["Mn", "4a", 0, 0, 0], ["Si", "4b", 0.5, 0.5, 0.5]]}}, "notes_on_the_results": {"notes": ["Relaxed Co₂MnSi: space group Fm-3m, 4 atoms in the primitive cell, 10.96 Å³ per atom, 7.61 g/cm³", "Neighbours: Co has 4 Si at 2.42 Å, 4 Mn at 2.42 Å and 6 Co at 2.80 Å. Mn has 8 Co at 2.42 Å and 6 Si at 2.80 Å. Si has 8 Co at 2.42 Å and 6 Mn at 2.80 Å. The shortest Mn–Mn distance is 3.96 Å and Si–Si 3.96 Å.", "Formation energy: −0.427 eV per atom, from ferromagnetic hcp Co (space group P6_3/mmc), antiferromagnetic γ-Mn (space group I4/mmm, not its usual form) and Si (space group Fd-3m).", "Magnetism: ferromagnetic, with a net moment of 5.00 μB per formula unit (μ₀M = 1.330 T). The moments within atomic spheres, whose radii are about 0.4 of each atom's shortest bond and so grow with it, are Co 1.06, Mn 2.89, Si −0.04 μB.", "This is the lowest state found from nine collinear starts. On the structure relaxed from parallel spins, rougher runs with fewer k-points give the states these energies in meV per Co or Mn atom, by the share of pairs that are opposed: parallel, 0; 1/4 of Co–Mn at 2.42 Å, 1/3 of Co–Co at 2.80 Å and half of Mn–Mn at 3.96 Å (0.8 μB on Co), +109; 1/4 of Co–Mn at 2.42 Å, half of Co–Co at 2.80 Å and half of Mn–Mn at 3.96 Å (0.6 μB on Co), +132. With each relaxed and with the full k-points, the best other state of this shape lies 131 meV per Co or Mn atom higher. One opposed order ends in a cell of another shape, which differs from this one by a strain of up to 14%, and lies 88 meV per Co or Mn atom above this state. That isn't a coupling of the spins, and isn't counted as one. An order that turns over less often, as with two layers up and two down, or unevenly, as with one spin in four, lies closer to parallel spins, at +109 meV per Co or Mn atom in the rougher runs, but isn't counted as the best other state. The list leaves out further states, from +140 up.", "Band gap (optB86b-vdW): none, so it is a metal. Its electrons could fill whole bands, but these overlap the next by at least 1.61 eV. The density of states at the Fermi level, averaged over about 0.1 eV, is 0.29 per eV per atom. Its spin polarisation is 100%, in favour of the majority spin. It is a half-metal: the minority spin has a gap of 0.76 eV, with the Fermi level 0.36 eV above the gap's lower edge."]}, "run_times": {"this_calculation": ["VASP, optB86b-vdW single point, 12 runs: from 26 s (4 atoms, 5×5×5 k-mesh, spin-polarised, light settings) to 10 min (4 atoms, 8×8×8 k-mesh, spin-polarised, light settings) on 16 vCPUs, summing to 28 min.", "VASP, optB86b-vdW single point (16 atoms, 128 k-points, spin-polarised, light settings): 3.8 min on 32 vCPUs (Intel Xeon).", "The learned potential PET-OMat, finite-difference Hessian to precondition DFT's relaxation, 7 runs: from 8 s (4 atoms) to 10 s (8 atoms) on 4 vCPUs (AMD EPYC), summing to 67 s.", "VASP, optB86b-vdW relaxation, 7 runs (spin-polarised): from 1.8 min (4 atoms, 432 k-points, 3 steps) to 11 min (8 atoms, 216 k-points, 9 steps) on 16 vCPUs, summing to 44 min.", "VASP, optB86b-vdW single point with band energies (4 atoms, 14×14×14 k-mesh, bands at 107 k-points, spin-polarised): 2.5 min on 16 vCPUs (Intel Xeon).", "Together these used 22 vCPU-hours."]}}